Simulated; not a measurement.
{"formula": "Na2AlRh2O6", "space_group": "C2/m", "property": "band gap", "method": {"name": "HSE06, without phonons or spin–orbit coupling", "program": "dft", "known_error": "In our one test on a magnet of a 4d or 5d metal HSE06's gap was about 2 eV wider than the measured one, and in 44 magnetic insulators of 3d metals it missed by 0.7 eV on average."}, "notes": ["Whether the gap is direct is judged in the zone of the magnetic cell, which is twice as large as the crystal's primitive cell and folds its bands.", "An atomic sphere holds only a third to three quarters of a 4d or 5d ion's spin.", "The remaining notes are on the crystal's structure and ground state.", "r²SCAN can choose the wrong magnetic order, or give one to a crystal that really has none."], "caution": "The crystal's structure or ground state is in some doubt; see the notes after the results.", "values": {"band_gap_eV": 1.98, "gap_type": "indirect, but nearly direct", "least_direct_gap_eV": 1.99, "sizes_of_the_largest_moments_within_atomic_spheres_μB": {"Rh": 0.32, "O": 0.1}}, "structure": {"cell": {"a": 5.252, "b": 8.632, "c": 5.66, "beta": 107.31}, "sites": [["Na", "4g", 0, 0.1774, 0], ["Al", "2c", 0, 0, 0.5], ["Rh", "4h", 0, 0.3413, 0.5], ["O", "4i", 0.2361, 0, 0.2997], ["O", "8j", 0.219, 0.1632, 0.6855]], "relaxed_in": "r²SCAN", "starting_structure": "a calculated one from the Alexandria database"}, "ground_state": {"method": "r²SCAN", "program": "dft", "energy_above_hull_meV_per_atom": 24, "band_gap_eV": 0.79, "magnetic_order": "antiferromagnetic", "kind_of_order_is_decided_in_this_method": false}, "notes_on_the_results": {"notes": ["The remaining notes are on the crystal's structure and ground state.", "The magnetic order is undecided, since the lowest states are too close to rank with confidence.", "The gap depends on the order: in r²SCAN and on the same k-points, another state, with a net moment of 1.0 μB per formula unit, has a gap that is 0.24 eV narrower.", "The ground state leaves out spin–orbit coupling, which is strong on Rh, and can change or remove the moments, and with them the order and any gap."]}, "run_times": {"this_property": ["HSE06 single point with band energies (22 atoms, 32 k-points, bands at 7 k-points, spin-polarised): 1.7 min on 16 vCPUs (Intel Xeon)."]}}